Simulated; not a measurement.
{"step": "CH2N* → CH2* + N*", "face": "C49-TiSi₂(021)", "about": "Part of a network of reactions for the thermal atomic layer deposition of TiSi2 on itself. The slab was cut from the crystal at rev-vdW-DF2's lattice (a = 3.537, b = 13.585, c = 3.572 Å), and is 8.6 Å thick, with its lowest 56% of atoms held and Si outermost. In rev-vdW-DF2 it had the lowest surface energy, by only 0.1%, of 34 endings of 9 low-index faces that aren't polar, each in its smallest cell, at chemical potentials midway between those of the film's equilibria with its two neighbouring solids. In rev-vdW-DF2's tests of this slab with Cl, CO and an adatom, a finer k-mesh than the energies' moved an energy of adsorption by up to 0.010 eV (0.7%), a wider cell (where the site was the same) by 0.01 eV (0.8%), and more held layers by 0.04 eV (3.3%), where the percentages are of those energies' mean size. By rev-vdW-DF2's static energies this ending would take up more Si even at the film's Si-poor limit, so a lone fragment here binds to a face that would probably be partly covered. The solid TiSi2 of a cycle's reactions is the usual form, against which this one's static energy is -0.015 eV an atom in rev-vdW-DF2. The film is taken to be this form of the crystal, though it may grow in another, or be amorphous.", "method": "Plane-wave PAW DFT in our DFT code. rev-vdW-DF2 made the structures and vibrations, from starts that learned potentials proposed, and r²SCAN+rVV10, optB88-vdW and RPBE are single points on those structures. optB88-vdW is close kin to rev-vdW-DF2, so their agreement shows little, and RPBE has no dispersion, so it binds large fragments too weakly. A star marks what is adsorbed. Each fragment is alone in its cell on a clean face, where a film that grows is crowded and rough. Energies are electronic, with no zero-point energy unless they say so. The slab is Ti30Si60, with its lowest 50 atoms held, in a cell of 1.36 nm² by 25 Å, with a dipole correction. Its k-mesh is 2×2 shifted for structures and 3×3 for energies, which are extrapolated from a Gaussian smearing of 0.2 eV. Each energy had a search for lower electronic states. rev-vdW-DF2's also tested for a magnet, and the other methods have spin only where it found one. Wavenumbers are with the slab held still, so by the reduced mass the stretch of a bond to one of its atoms is too low, by up to about half where that atom is much the lighter. Reactants and products are each at their lowest found, and apart, from runs that aren't among those timed here. Atoms count as bonded within 1.22 times the sum of their covalent radii plus 0.1 Å, and hollows of different stacking aren't told apart.", "search": "The learned potential PET-MAD began 18 scans and 40 guesses with the bonds half made, and refined the lowest, which it also tried at 24 other places. Another learned potential climbed from 32 copies of the lowest tops. DFT tried 2 of the lowest paths, and a lower one may exist. Moves between sites and conformers are taken to be faster than the step. One calculator jumped between all these structures, which is the likely cause of any warning on its trajectory's energy.", "known_errors": ["Against 15 barriers of small molecules on Ru, Rh, Ir and NiAl, derived from measurements (three are those of functionals that match molecular beams, one of them RPBE), the mean absolute error was 0.41 eV (46% of the mean size) in rev-vdW-DF2, 0.50 (55%) in r²SCAN+rVV10, 0.35 (39%) in optB88-vdW and 0.16 (18%) in RPBE. On average rev-vdW-DF2 put the 7 from the gas 0.56 eV (77%) too low, the 5 splittings on the surface 0.29 eV (31%) too low and the 3 recombinations 0.28 eV (22%) too high. In rev-vdW-DF2, 29 differences between them of over 0.2 eV (0.87 on average) were 58% off, and 86% had the right sign. So rev-vdW-DF2 missed our pass mark (0.2 eV and 25%, with differences under 50% off and 85% right in sign). RPBE met it. Trends between faces are barely tested. No measured case had a halogen, a precursor or a large ligand, or was on Mo or a silicide.", "A random 162 steps were searched again on PET-MAD alone, about three times as hard and from another seed. In rev-vdW-DF2 its top was over 0.1 eV lower (about 14% of a typical barrier) in 24, and that much higher in 11. Only 10 of the lower ones were converged saddles that lead to the products, and those were at most 0.5 eV lower.", "As a test of the program alone, VASP made r²SCAN+rVV10 single points on the same structures for 1099 steps of smaller fragments without spin. Its barriers differed from our DFT code's by a mean 0.004 eV (0.6% of their mean size), and by at most 0.03."], "outcome": "The top is a saddle that was converged on DFT's forces, with a negative curvature along its mode. DFT relaxations from its two sides gave the structures before and after it. Those could stop at 0.05 eV/Å, so either may be a shelf and no true minimum.", "top_above_the_reactants_eV": {"rev-vdW-DF2": 0.88, "r²SCAN+rVV10": 0.91, "optB88-vdW": 0.83, "RPBE": 0.87, "range": "0.08 eV, 9% of their mean size (0.08 eV without RPBE)"}, "reaction_energy_eV": {"rev-vdW-DF2": -0.55, "r²SCAN+rVV10": -0.7, "optB88-vdW": -0.64, "RPBE": -0.57, "range": "0.15 eV, 24% of their mean size (0.15 eV without RPBE)", "signs": "agree"}, "rates": {"about": "By transition-state theory, at kT/h over the highest in free energy of the top and the two sides, with no tunnelling, diffusion or count of equivalent paths. Where two fragments meet, a constant is per site, and is to be multiplied by both coverages. The adsorbate's atoms vibrate harmonically on a rigid slab, with imaginary modes and those under 50 cm⁻¹ raised to that, which understates the entropy of what is loosely bound.", "°C": [200, 300, 400], "forward": {"rev-vdW-DF2_zero_point_change_to_the_top_eV": -0.08, "rev-vdW-DF2_prefactor_over_the_top_at_300_°C_per_s": "8.8e+12", "log10_rate_constant_per_s": {"rev-vdW-DF2": [4.4, 5.9, 7.0], "r²SCAN+rVV10": [4.0, 5.6, 6.8], "optB88-vdW": [4.9, 6.4, 7.4], "RPBE": [4.5, 6.0, 7.1], "range": [0.9, 0.8, 0.6], "range_without_RPBE": [0.9, 0.8, 0.6]}}, "backward": {"rev-vdW-DF2_zero_point_change_to_the_top_eV": -0.01, "rev-vdW-DF2_prefactor_over_the_top_at_300_°C_per_s": "4.3e+12", "log10_rate_constant_per_s": {"rev-vdW-DF2": [-2.5, 0.2, 2.0], "r²SCAN+rVV10": [-4.5, -1.5, 0.7], "optB88-vdW": [-2.9, -0.2, 1.7], "RPBE": [-2.7, 0.0, 1.9], "range": [2.0, 1.7, 1.3], "range_without_RPBE": [2.0, 1.7, 1.3]}}}, "in_rev-vdW-DF2": {"apart": {"CH2N*": "C to 1 Si and 1 Ti; N to 1 Si and 2 Ti", "CH2*": "C to 1 Si and 1 Ti", "N*": "N to 2 Si and 2 Ti"}, "along_the_path": {"before": {"eV_against_the_top_on_the_structures_mesh": -0.88, "parting_C1–N4_Å": 1.41, "bonded": "C to 1 Si and 1 Ti; N to 1 Si and 2 Ti"}, "top": {"eV_against_the_top_on_the_structures_mesh": 0.0, "parting_C1–N4_Å": 2.06, "bonded": "C to 1 Si and 1 Ti; N to 1 Si and 2 Ti"}, "after": {"eV_against_the_top_on_the_structures_mesh": -0.43, "parting_C1–N4_Å": 2.78, "bonded": "C to 1 Si and 1 Ti; N to 1 Si and 2 Ti"}}, "at_the_top": {"bonds_to_the_slab_Å": {"C1–Si(s)": [1.87], "C1–Ti(s)": [2.39], "N4–Si(s)": [1.78], "N4–Ti(s)": [2.04, 2.05]}, "own_bonds_Å": {"C1–H2": 1.09, "C1–H3": 1.1}, "bader_charge_e": -2.17, "bader_charges_e": {"C1": -0.81, "H2": 0.09, "H3": 0.07, "N4": -1.52}, "work_function_eV": {"clean": 4.95, "with_it": 4.76}, "d_band_centre_of_the_bonded_atoms_when_clean_eV": 1.01, "largest_move_of_a_slab_atom_Å": 0.29, "wavenumbers_cm-1": "360i 240 311 371 488 557 604 796 891 1299 2997 3083", "structure_Å": "C1 0.00 0.00 0.93; H2 0.45 -0.75 1.59; H3 -0.27 0.92 1.47; N4 1.94 0.27 0.30; Ti(s) 0.69 1.19 -1.02; Si(s) -1.13 -0.75 -0.36; Ti(s) 3.07 -0.93 -0.93; Si(s) 3.07 1.63 0.17"}}, "run_times": ["a search for a fragment's poses with the learned potential PET-MAD (94 atoms): 222 s on 16 vCPUs (AMD EPYC).", "a search for a step's saddles with the learned potential PET-MAD (94 atoms): 465 s on 16 vCPUs (AMD EPYC).", "rev-vdW-DF2 search for a saddle and its ends in our DFT code, with the learned potential PET-MAD choosing the steps (94 atoms): 680 s on 16 vCPUs (Intel Xeon).", "rev-vdW-DF2 relaxation of a slab in our DFT code (90 atoms): 52 s on 16 vCPUs (Intel Xeon).", "rev-vdW-DF2 single point on a slab in our DFT code, with a search for lower electronic states, 3 runs (90 to 94 atoms): 31 to 283 s each on 16 vCPUs (AMD EPYC, Intel Xeon).", "r²SCAN+rVV10 single point on a slab in our DFT code, with a search for lower electronic states, 2 runs (90 to 94 atoms): 119 to 214 s each on 16 vCPUs (AMD EPYC, Intel Xeon).", "optB88-vdW single point on a slab in our DFT code, with a search for lower electronic states, 2 runs (90 to 94 atoms): 33 to 100 s each on 16 vCPUs (AMD EPYC, Intel Xeon).", "RPBE single point on a slab in our DFT code, with a search for lower electronic states, 2 runs (90 to 94 atoms): 44 to 117 s each on 16 vCPUs (AMD EPYC, Intel Xeon).", "searches for saddles and their ends with a learned potential, and not DFT (94 atoms): 18 s on one shared H100.", "rev-vdW-DF2 force constants of an adsorbate by finite differences in our DFT code (94 atoms): 519 s on 16 vCPUs (Intel Xeon)."]}